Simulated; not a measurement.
{"formula": "Sc3Co4Ga2", "space_group": "C2/m", "property": "magnetic ground state among collinear orders", "method": {"name": "r²SCAN", "program": "dft", "known_error": "On metals of V to Ni other than oxides and halides in our tests, it told rightly whether a magnet has a net moment or is an antiferromagnet in 82 of 96, made strong magnets' net moments 14% too large on average, and gave moments to 13 of 22 that have no magnetic order. Its competing phases and elements may have used any of our builds. Put on one zero, their energies agreed within 0.13 meV per atom in nine of ten, but about one magnetic run in fifty ended in another state."}, "notes": ["The moments are spins alone, and a site's is that within a sphere whose radius is about 0.4 of its atom's shortest bond.", "A label such as Sc1 counts that element's sites, in the structure's order.", "Moments that are too large can reverse the polarisation's sign, as they do in iron.", "r²SCAN puts the magnetic metals Cr, Fe and Co too low in energy beside many of their compounds, so one that has been made can seem unstable, most of all where that element is among its competing phases.", "In our tests r²SCAN made most magnetic metals' net moments too large, a few by over half. A weak moment can be several times too large, and even a large one may not be real."], "caution": "Some of these results are doubtful; see the notes after them.", "values": {"magnetic_order": "ferromagnetic", "kind_of_order_is_decided_in_this_method": true, "net_moment_μB_per_formula_unit": 4.94, "magnetisation_T": 0.4, "site_moments_μB": {"Sc1": -0.2, "Sc2": -0.14, "Co1": 1.47, "Co2": 1.58}, "spin_polarisation_at_fermi_level_percent": -30, "list_of_orders": [{"order": "parallel spins", "energy_meV_per_magnetic_atom": 0}, {"order": "spins opposed in none of the Co1–Co1 pairs at 2.27 Å, none of the Co2–Co2 pairs at 2.40 Å, none of the Co1–Co2 pairs at 2.50 Å, all of the Co1–Co1 pairs at 4.45 Å and all of the Co2–Co2 pairs at 4.47 Å", "energy_meV_per_magnetic_atom": 23}, {"order": "spins opposed in none of the Co1–Co1 pairs at 2.27 Å, half of the Co2–Co2 pairs at 2.40 Å, none of the Co1–Co2 pairs at 2.50 Å, half of the Co1–Co1 pairs at 4.45 Å and none of the Co2–Co2 pairs at 4.47 Å", "energy_meV_per_magnetic_atom": 44}, {"order": "spins opposed in all of the Co1–Co1 pairs at 2.27 Å, none of the Co2–Co2 pairs at 2.40 Å, none of the Co1–Co2 pairs at 2.50 Å, none of the Co1–Co1 pairs at 4.45 Å and all of the Co2–Co2 pairs at 4.47 Å", "energy_meV_per_magnetic_atom": 106}]}, "structure": {"cell": {"a": 9.18, "b": 4.107, "c": 7.814, "beta": 101.47}, "sites": [["Sc", "2a", 0, 0, 0], ["Sc", "4i", 0.3785, 0, 0.6163], ["Co", "4i", 0.0846, 0, 0.6274], ["Co", "4i", 0.2521, 0, 0.9216], ["Ga", "4i", 0.3042, 0, 0.2394]], "relaxed_in": "r²SCAN", "starting_structure": "a calculated one from the Alexandria database"}, "ground_state": {"method": "r²SCAN", "program": "dft", "energy_above_hull_meV_per_atom": 142}, "notes_on_the_results": {"notes": ["By their coarse meshes of k-points, the list's energies can be several meV off.", "The polarisation is averaged over about 0.1 eV, and is negative since it favours the minority spin.", "This is the lowest state found from 25 collinear starts. The list's distances and energies, per Co, are from rougher runs with fewer k-points, on the structure relaxed from parallel spins. With the two compared states relaxed and with the full k-points, the best other state (spins opposed in none of the Co1–Co1 pairs at 2.27 Å, all of Co2–Co2 at 2.40 Å, none of Co1–Co2 at 2.50 Å, none of Co1–Co1 at 4.45 Å and all of Co2–Co2 at 4.47 Å) lies 11.4 meV per Co higher. The list leaves out further states, from +45 up.", "The best other state, which lay at +45 meV per Co in the rougher runs, has relaxed into a structure that differs from the ground state's by a strain of up to 1.9% and shifts of up to 0.13 Å. A start with parallel spins that is relaxed from there reaches no clearly lower form."]}}